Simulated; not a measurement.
{"formula": "Ra2MnBr6", "space_group": "P2_1/c", "property": "a calculation that gave no result", "of": {"calculation": "magnetocrystalline anisotropy", "settings": {"functional": "r2SCAN", "self-consistent": false}}, "method": {"name": "magnetocrystalline anisotropy, for the crystal as relaxed in r²SCAN+U+rVV10 (U = 1.7 eV on Mn)", "program": "dft"}, "notes": ["The remaining notes are on the crystal's structure and ground state.", "Nearly all the compounds of Ra from which the hull is built are copies of like elements' compounds, so a missing competing phase is likelier than usual.", "In our tests on five chlorides and bromides, the gap in r²SCAN with a U was up to 1.5 eV too narrow.", "r²SCAN+U+rVV10 can choose the wrong magnetic order, or give one to a crystal that really has none."], "structure": {"cell": {"a": 7.03, "b": 8.354, "c": 12.628, "beta": 125.24}, "sites": [["Ra", "4e", 0.1992, 0.0994, 0.7423], ["Mn", "2a", 0, 0, 0], ["Br", "4e", 0.1253, 0.2082, 0.4567], ["Br", "4e", 0.2788, 0.6696, 0.4589], ["Br", "4e", 0.3328, 0.0138, 0.2528]], "relaxed_in": "r²SCAN+U+rVV10 (U = 1.7 eV on Mn)", "starting_structure": "a guess, made by putting other elements into another crystal's structure, with its cell estimated from like compounds, by learned potentials and a fit to DFT's volumes"}, "ground_state": {"method": "r²SCAN+U+rVV10", "program": "dft", "energy_above_hull_meV_per_atom": 6, "magnetic_order": "antiferromagnetic"}, "notes_on_the_results": {"notes": ["The anisotropy is not settled, since spin–orbit coupling cants the spins or mixes the levels too strongly for second variation to hold. Second variation gives K = 0.0148 MJ/m³, which isn't given as a value. Spin–orbit coupling is added to the collinear state by second variation. In r²SCAN the spin moments within atomic spheres are Mn ±4.49 μB. This calculation leaves out the U, so its moments and gap differ from the ground state's. Without spin–orbit coupling, and on a rough k-mesh, the gap is about 3.3 eV. The finest k-mesh has 192 points, with 319 empty bands and a smearing of 0.05 eV.", "The remaining notes are on the crystal's structure and ground state.", "The spins lie 7.0 Å or more apart and hardly couple, so they would be paramagnetic at all but the lowest temperatures."]}, "run_times": {"this_calculation": ["r²SCAN single point with force-theorem magnetic anisotropy, 2 runs (18 atoms, 24 k-points, spin-polarised): 54 s and 16 min (192-point k-mesh for the non-self-consistent bands) on 16 vCPUs.", "pymatgen, Ewald sums of magnetic dipoles: 1 s on 4 vCPUs (AMD EPYC).", "Together these used 4.6 vCPU-hours."]}}